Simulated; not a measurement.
{"material": "amorphous SiO₂/largely crystalline HfO₂ with an oxide layer of 75% Tc and 25% Ba", "family": "dipole layers between amorphous silica and largely crystalline hafnia", "design": {"dopant": "Tc", "codopant": "Ba", "share": 25}, "added_cations_1e14_per_cm2": {"Ba": 1.81, "Tc": 5.44}, "method": "Learned potentials made this structure. NEP89 quenched the two films, and PET-MAD relaxed them, and then, with every mass set to 25 u, melted the middle of the stack at 5000 K, held it at 3200 K for 4.5 ps, cooled it to 1400 K in 9 ps and then to 100 K, and relaxed it. r²SCAN at 500 eV (PAW, Γ point, dipole correction) then relaxed it for up to 12 steps, towards 0.12 eV/Å. Atoms tagged 0 stayed where the potentials put them, and those tagged 2 moved as one body. The undoped stacks' and crystalline oxides' values were calculated beforehand in the DFT code, with the same PAW files. A threshold shift is the vacuum step of a blank, which is the same stack with a layer of HfO₂, less this stack's. In trials with Tc alone, no chain of bonds joined the silica to the hafnia in 8 of 11 cells. The shift of such a cell is that of two separate faces with the oxide between them, and not of a bonded gate stack.", "check_against_measurements": "This method missed its check: for six elements, differences between mean shifts were 0.32 V off, where 0.25 was allowed and predicting no change gives 0.44. That supports a large change's direction, and not its size. The other quantities are unchecked. No measured shift was compared for Ba. No measured shift was compared for Tc.", "limits": "There is no silicon channel, gate metal or fixed charge, and the layer was put at the interface by hand. The potentials have no explicit long-range electrostatics. PET-MAD's energies favour large dipoles more than r²SCAN's do, so it probably exaggerates differences between layers. The slab's free faces can set its gap. The melt's height is fixed by an assumed volume for each oxide, which the added thickness mostly repeats.", "note": "This is one small glass. Its step scatters from glass to glass by 0.6 to 1.2 V, depending on the layer, so only the mean of many is a prediction. A state's shares are as the DFT code divides it among the atoms, and another division would give other shares.", "zero_of_the_shifts": "The blank only adds HfO₂ to HfO₂, which should shift nothing, yet its vacuum step lies 0.26 ± 0.05 V from that of the stack with no layer, for an unknown cause. So the zero of these shifts is unsure by about that much, and those from the blank were mostly more negative than the measured ones.", "r2SCAN": {"vacuum_step_hafnia_less_silica_eV": -1.212, "slab_gap_eV": 0.756, "highest_filled_state_shares": {"O": 0.95, "Si": 0.0, "Hf": 0.05, "Tc": 0.0, "Ba": 0.0}, "lowest_empty_state_shares": {"O": 0.5, "Si": 0.0, "Hf": 0.03, "Tc": 0.48, "Ba": 0.0}, "threshold_shift_V": -0.613, "largest_force_left_eV_per_angstrom": 0.203, "dopants": {"Ba": {"effective_coordination_number": 5.27, "oxygen_bond_angstrom": 2.692, "share_of_its_oxygens_on_Si": 0.18, "share_of_its_oxygens_on_Hf": 0.55}, "Tc": {"effective_coordination_number": 4.0, "oxygen_bond_angstrom": 1.726, "share_of_its_oxygens_on_Si": 0.08, "share_of_its_oxygens_on_Hf": 0.48}}, "Si_O_Si_bridges": 46, "oxygens_on_one_Si": 4, "O_O_bonds": 0}, "structure_from_the_learned_potentials": {"cell_angstrom": [10.5, 10.5, 32.0], "elements": "O Si O O O O O O Si Si O O O Si O O O Si O O Si O O O Si Si O Si Si Si Si O O O O O O Si Si O Si O Si O O O O O Si Si O O O Si O O O Si O O Si O Si O O Si Si O O O O O Hf O O O Hf O O O O O O O O O Hf O Hf O O O O O O O Hf O O O O O Hf O Hf O O O Hf O Hf Hf Hf O O O Hf O Hf Hf O O O Hf Hf O Hf O Hf O O Hf O O O Hf O Hf Hf Hf O Hf O O O Tc O O O O O O O O Tc O O Tc O Tc O Ba O O O O O O O Tc O Ba O Tc O", "tags": "1100001100011111010100011011000110001000100101011100010010010101011010002121112222112222121221221112211112122222121211112112212221221111121221111111111111111111111111111111111", "positions_angstrom": [[9.804, 3.733, 12.259], [0.818, 1.06, 9.449], [7.84, 9.416, 5.849], [8.157, 5.403, 7.638], [1.144, 0.239, 6.095], [3.814, 4.537, 5.836], [6.449, 9.055, 10.713], [6.691, 0.926, 9.883], [5.002, 1.686, 6.371], [2.759, 5.348, 6.798], [5.724, 2.92, 5.625], [4.097, 3.286, 12.784], [4.282, 10.171, 9.797], [3.156, 10.26, 10.94], [6.272, 4.73, 12.207], [5.769, 7.343, 12.457], [7.448, 3.324, 9.146], [10.184, 5.05, 11.329], [1.737, 1.59, 8.217], [3.501, 1.406, 14.634], [8.158, 5.497, 6.01], [0.932, 2.723, 5.897], [3.029, 6.828, 6.217], [9.431, 4.98, 9.908], [8.864, 7.568, 11.371], [9.995, 9.21, 8.901], [9.67, 8.493, 10.308], [0.77, 3.097, 11.81], [6.322, 9.556, 6.415], [4.019, 7.942, 6.833], [8.679, 4.283, 8.688], [5.216, 5.835, 10.206], [9.93, 6.495, 11.964], [1.177, 5.092, 6.697], [6.14, 9.698, 8.033], [0.122, 8.522, 5.852], [1.636, 2.425, 12.955], [4.744, 5.787, 8.695], [5.435, 4.437, 6.08], [9.903, 0.354, 8.95], [6.224, 6.161, 11.437], [5.652, 0.36, 5.754], [0.051, 3.935, 6.475], [1.255, 4.566, 11.198], [9.838, 3.474, 7.87], [5.231, 3.005, 10.406], [8.956, 8.503, 7.888], [1.705, 10.482, 10.288], [3.195, 1.968, 13.214], [6.193, 2.33, 9.28], [4.578, 7.365, 8.269], [5.369, 8.294, 6.001], [9.338, 4.465, 5.521], [6.576, 8.804, 12.346], [8.583, 6.984, 5.61], [2.973, 9.179, 6.742], [0.466, 2.18, 10.522], [1.333, 9.26, 6.699], [5.412, 1.902, 7.916], [3.513, 0.88, 12.014], [9.041, 8.372, 6.266], [3.062, 8.804, 11.734], [1.845, 1.586, 6.598], [8.18, 8.461, 12.527], [5.596, 4.886, 7.642], [5.476, 3.338, 11.979], [5.896, 10.045, 9.59], [3.397, 1.702, 6.188], [1.947, 6.518, 13.088], [3.217, 5.222, 8.381], [0.969, 8.95, 8.256], [6.674, 5.241, 5.381], [6.46, 7.751, 26.193], [1.15, 5.931, 22.662], [10.416, 6.012, 26.566], [6.376, 8.231, 20.621], [2.738, 6.071, 21.41], [4.047, 9.453, 22.954], [2.358, 9.509, 26.613], [5.163, 9.5, 26.562], [2.677, 4.253, 24.789], [10.457, 4.264, 24.603], [8.462, 9.698, 19.069], [9.282, 0.902, 20.949], [2.359, 6.003, 26.607], [7.932, 0.754, 24.802], [6.458, 0.752, 26.189], [7.604, 9.505, 26.619], [5.282, 7.872, 22.478], [10.463, 0.755, 24.606], [9.755, 2.519, 23.023], [10.408, 2.516, 26.557], [2.682, 0.754, 24.798], [6.612, 9.447, 22.795], [5.213, 7.745, 24.604], [7.935, 7.758, 24.808], [7.729, 0.157, 17.392], [5.821, 10.323, 17.913], [7.033, 1.035, 15.535], [5.206, 4.25, 24.597], [2.352, 2.508, 26.608], [3.158, 8.967, 18.861], [7.983, 9.409, 21.131], [5.885, 3.431, 20.366], [5.376, 0.554, 22.41], [10.465, 7.77, 24.613], [6.716, 0.596, 20.83], [7.929, 4.26, 24.796], [3.797, 6.002, 25.08], [7.6, 2.505, 26.608], [9.047, 6.008, 25.092], [1.209, 4.257, 26.186], [7.735, 2.396, 20.514], [5.212, 0.747, 24.601], [1.429, 7.556, 20.795], [5.162, 5.996, 26.558], [10.072, 0.742, 18.957], [9.316, 7.911, 20.916], [0.053, 7.725, 22.426], [5.058, 9.18, 19.31], [5.158, 2.503, 26.555], [0.473, 8.852, 12.94], [8.917, 3.912, 20.927], [1.215, 7.758, 26.196], [1.209, 0.757, 26.191], [0.777, 2.421, 19.09], [3.798, 9.504, 25.085], [7.604, 6.001, 26.617], [9.042, 2.509, 25.083], [3.402, 2.734, 19.295], [10.414, 9.516, 26.577], [3.793, 2.504, 25.078], [7.522, 8.888, 16.2], [3.906, 6.329, 22.997], [9.152, 6.075, 22.984], [0.038, 0.668, 22.543], [9.26, 9.582, 22.917], [6.455, 4.252, 26.185], [2.511, 9.38, 20.81], [9.051, 9.508, 25.097], [2.683, 7.756, 24.801], [10.133, 4.46, 22.419], [4.275, 2.353, 22.904], [8.214, 3.116, 14.422], [1.269, 9.531, 22.472], [1.999, 8.186, 13.1], [6.455, 2.155, 12.615], [6.672, 2.496, 22.5], [4.446, 4.993, 16.917], [2.606, 8.65, 14.617], [6.086, 5.265, 22.33], [7.646, 6.619, 10.798], [8.371, 6.599, 17.605], [9.765, 0.19, 17.122], [5.375, 3.755, 22.057], [3.189, 5.743, 19.258], [5.168, 7.458, 17.895], [2.047, 2.886, 20.241], [8.854, 0.768, 13.372], [3.841, 6.313, 17.743], [7.285, 6.29, 15.037], [4.683, 9.968, 15.467], [6.12, 9.928, 13.344], [2.542, 6.92, 16.83], [0.938, 10.094, 19.735], [1.255, 4.42, 20.74], [1.762, 1.653, 21.482], [4.243, 0.016, 20.702], [8.175, 1.83, 18.625], [8.227, 7.265, 16.033], [9.825, 7.402, 15.474], [0.192, 7.839, 18.499], [3.938, 7.752, 20.955], [7.575, 1.658, 13.958], [3.665, 4.145, 21.436]]}, "structure_after_r2SCAN": {"cell_angstrom": [10.5, 10.5, 32.0], "elements": "O Si O O O O O O Si Si O O O Si O O O Si O O Si O O O Si Si O Si Si Si Si O O O O O O Si Si O Si O Si O O O O O Si Si O O O Si O O O Si O O Si O Si O O Si Si O O O O O Hf O O O Hf O O O O O O O O O Hf O Hf O O O O O O O Hf O O O O O Hf O Hf O O O Hf O Hf Hf Hf O O O Hf O Hf Hf O O O Hf Hf O Hf O Hf O O Hf O O O Hf O Hf Hf Hf O Hf O O O Tc O O O O O O O O Tc O O Tc O Tc O Ba O O O O O O O Tc O Ba O Tc O", "tags": "1100001100011111010100011011000110001000100101011100010010010101011010002121112222112222121221221112211112122222121211112112212221221111121221111111111111111111111111111111111", "positions_angstrom": [[9.8, 3.753, 12.257], [0.814, 1.062, 9.447], [7.84, 9.416, 5.849], [8.157, 5.403, 7.638], [1.144, 0.239, 6.095], [3.814, 4.537, 5.836], [6.434, 9.055, 10.692], [6.715, 0.94, 9.881], [5.002, 1.686, 6.371], [2.759, 5.348, 6.798], [5.724, 2.92, 5.625], [4.004, 3.288, 12.734], [4.298, 10.267, 9.784], [3.164, 10.274, 10.92], [6.206, 4.709, 12.211], [5.795, 7.357, 12.47], [7.448, 3.324, 9.146], [10.202, 5.051, 11.315], [1.737, 1.59, 8.217], [3.488, 1.454, 14.661], [8.158, 5.497, 6.01], [0.932, 2.723, 5.897], [3.029, 6.828, 6.217], [9.431, 4.987, 9.905], [8.885, 7.546, 11.35], [9.995, 9.21, 8.901], [9.68, 8.488, 10.302], [0.749, 3.085, 11.808], [6.322, 9.556, 6.415], [4.019, 7.942, 6.833], [8.679, 4.283, 8.688], [5.218, 5.853, 10.208], [9.996, 6.515, 11.932], [1.177, 5.092, 6.697], [6.14, 9.698, 8.033], [0.122, 8.522, 5.852], [1.58, 2.391, 12.972], [4.744, 5.787, 8.695], [5.435, 4.437, 6.08], [9.903, 0.354, 8.95], [6.218, 6.148, 11.451], [5.652, 0.36, 5.754], [0.051, 3.935, 6.475], [1.26, 4.537, 11.187], [9.838, 3.474, 7.87], [5.198, 3.012, 10.37], [8.956, 8.503, 7.888], [1.71, 10.487, 10.283], [3.148, 1.965, 13.224], [6.19, 2.335, 9.272], [4.578, 7.365, 8.269], [5.369, 8.294, 6.001], [9.338, 4.465, 5.521], [6.61, 8.805, 12.309], [8.583, 6.984, 5.61], [2.973, 9.179, 6.742], [0.441, 2.171, 10.523], [1.333, 9.26, 6.699], [5.412, 1.902, 7.916], [3.472, 0.834, 12.069], [9.041, 8.372, 6.266], [3.157, 8.766, 11.625], [1.845, 1.586, 6.598], [8.207, 8.453, 12.496], [5.596, 4.886, 7.642], [5.397, 3.331, 11.953], [5.902, 10.073, 9.578], [3.397, 1.702, 6.188], [2.165, 6.437, 12.941], [3.217, 5.222, 8.381], [0.969, 8.95, 8.256], [6.674, 5.241, 5.381], [7.469, 6.822, 25.543], [2.131, 4.956, 21.922], [11.425, 5.083, 25.916], [7.389, 7.281, 19.958], [3.756, 5.114, 20.715], [5.028, 8.465, 22.329], [3.367, 8.58, 25.964], [6.172, 8.571, 25.913], [3.685, 3.324, 24.14], [11.466, 3.335, 23.953], [9.325, 8.824, 18.395], [10.383, -0.056, 20.246], [3.368, 5.074, 25.957], [8.941, -0.175, 24.152], [7.467, -0.177, 25.54], [8.613, 8.576, 25.969], [6.27, 6.864, 21.814], [11.472, -0.174, 23.956], [10.714, 1.568, 22.312], [11.417, 1.587, 25.907], [3.691, -0.176, 24.148], [7.58, 8.453, 22.136], [6.222, 6.816, 23.954], [8.944, 6.829, 24.158], [8.43, -0.508, 16.743], [6.65, 9.436, 17.419], [7.387, 0.605, 15.313], [6.215, 3.321, 23.947], [3.361, 1.579, 25.958], [4.134, 8.002, 18.049], [8.919, 8.52, 20.512], [7.112, 2.651, 19.751], [6.243, -0.464, 21.762], [11.474, 6.84, 23.964], [7.778, -0.16, 20.452], [8.938, 3.33, 24.146], [4.806, 5.074, 24.43], [8.608, 1.576, 25.958], [10.056, 5.079, 24.442], [2.218, 3.328, 25.536], [8.917, 1.53, 20.023], [6.221, -0.182, 23.952], [2.379, 6.567, 20.076], [6.17, 5.067, 25.908], [10.894, -0.331, 18.176], [10.271, 7.026, 20.281], [1.041, 6.786, 21.757], [6.023, 8.031, 18.609], [6.166, 1.574, 25.905], [0.709, 8.775, 13.036], [10.138, 3.085, 20.163], [2.223, 6.829, 25.546], [2.218, -0.172, 25.541], [1.788, 1.369, 18.218], [4.807, 8.575, 24.435], [8.613, 5.072, 25.967], [10.051, 1.58, 24.433], [4.431, 1.734, 18.721], [11.423, 8.587, 25.927], [4.802, 1.575, 24.428], [8.224, 8.232, 15.528], [4.797, 5.464, 22.35], [10.154, 5.155, 22.326], [1.023, -0.312, 21.912], [10.241, 8.664, 22.277], [7.463, 3.324, 25.535], [3.407, 8.373, 19.923], [10.06, 8.58, 24.447], [3.692, 6.827, 24.151], [11.14, 3.545, 21.809], [5.512, 1.44, 22.136], [8.191, 2.784, 14.213], [2.233, 8.588, 21.667], [2.237, 8.097, 13.062], [6.29, 2.075, 12.568], [7.964, 2.022, 22.015], [5.342, 3.831, 16.232], [3.004, 8.496, 14.532], [7.106, 4.635, 21.671], [7.652, 6.589, 10.826], [8.892, 5.858, 16.903], [10.408, -0.554, 16.32], [6.586, 2.995, 21.408], [4.033, 4.691, 18.534], [6.087, 6.292, 17.267], [2.933, 1.756, 19.447], [8.783, 0.655, 12.803], [4.748, 5.188, 17.012], [8.264, 5.752, 14.175], [4.735, 10.088, 15.63], [6.213, 9.993, 13.288], [3.518, 5.845, 16.058], [1.852, 9.014, 18.768], [2.386, 3.264, 20.126], [2.781, 0.533, 20.682], [5.228, -1.075, 20.001], [9.084, 0.977, 18.1], [8.992, 6.653, 15.389], [10.677, 6.839, 15.162], [0.866, 6.604, 17.936], [4.924, 6.76, 20.21], [7.552, 1.349, 13.668], [4.895, 3.384, 20.897]]}, "run_times": ["melt and quench of 2 cells with the learned potential PET-MAD, 64 runs (175 atoms): 2,248 to 10,662 s each on 4 vCPUs (AMD EPYC, Intel Xeon).", "r²SCAN relaxation, 127 runs (175 atoms): 218 to 2,602 s each on 16 vCPUs (AMD EPYC, Intel Xeon).", "HSE06 single point, 2 runs (175 atoms): 895 to 1,028 s each on 16 vCPUs (AMD EPYC)."]}